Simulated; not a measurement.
{"formula": "Nd2Zn6Ge3", "space_group": "P-62m", "property": "orbital make-up of the electronic states", "method": {"name": "r²SCAN, with Löwdin's projections of the states", "program": "our DFT code", "known_error": "In our tests on 61 crystals, our DFT code and VASP agreed within 0.05 eV on a centre and 1 point on a share nine times in ten, but another choice of orbitals often changes a share by 10 to 60% of itself, and typically moves a centre by 0.1 eV, or by 0.3 for an early metal's d and 0.7 for a metal's p."}, "notes": ["Our DFT code projects the states on free atoms' orbitals, made orthogonal by Löwdin's method, and our own script averages over energy, so counts and shares are approximate.", "A shell's centre is the mean energy of the middle 80% of its filled states, over all its element's atoms, and its marks are the means around their 10% and 90% points. Its count includes its share of the bonds, so a formally empty shell has one too.", "In our tests against measurement (in arXiv:1505.05245 and arXiv:2007.11150), r²SCAN put the d states of Zn and Cd 1.6 to 3.2 eV too high.", "Energies are from the Fermi level, and states are counted down to −17 eV. A shell may have gaps between its marks, so its centre is a mean and needn't be a level. Weight in a distant band can pull a mark far out, and the centre too.", "Densities of states are of both spins, and are converged to about 5%, except beside narrow peaks and in dips. Those at the Fermi level are averaged over about 0.1 eV, so beside a steep edge they take in its tail.", "The rest of the states lies in shells that aren't named, such as most elements' outer s, or in no orbital, as between the atoms. Most metals' empty p shells aren't projected on, so their neighbours' counts and shares take in part of that weight.", "The d shell of Nd is wide enough to take in part of the neighbours' states, so its weight in the filled states and at the Fermi level can be too high.", "The remaining notes are on the crystal's structure and ground state.", "Nd is calculated as trivalent, with its 4f electrons held in the core, so their moment and levels are left out. Its PAW file is pslibrary's, regenerated with an added f projector that was set by agreement with VASP."], "values": {"filled_shells": {"Nd 5d": {"electrons_per_atom": 2.6, "centre_eV": -2.87, "lower_mark_eV": -8.1, "upper_mark_eV": -0.7}, "Zn 3d": {"electrons_per_atom": 10.0, "centre_eV": -8.06, "lower_mark_eV": -8.5, "upper_mark_eV": -7.6}, "Ge 4s": {"electrons_per_atom": 1.5, "centre_eV": -9.42, "lower_mark_eV": -10.9, "upper_mark_eV": -4.7}, "Ge 4p": {"electrons_per_atom": 3.7, "centre_eV": -3.38, "lower_mark_eV": -6.9, "upper_mark_eV": -1.3}}, "states_at_the_fermi_level_per_eV_per_atom": 0.12, "mean_states_per_eV_per_atom_in_ranges_from_the_fermi_level": {"−1.5 to 0 eV": 0.25, "−0.3 to 0 eV": 0.099, "0 to 0.3 eV": 0.19, "0 to 1.5 eV": 0.36}, "shares_at_the_fermi_level_percent": {"Nd 5d": 43, "Ge 4p": 14, "Ge 4s": 2, "Zn 3d": 2, "the rest": 39}, "states_at_the_fermi_level_per_eV_per_atom_of_its_element": {"Nd 5d": 0.29, "Zn 3d": 0.004, "Ge 4s": 0.01, "Ge 4p": 0.063}}, "structure": {"cell": {"a": 7.597, "c": 4.081}, "sites": [["Nd", "2c", "1/3", "2/3", 0], ["Zn", "3f", 0.1884, 0, 0], ["Zn", "3g", 0.7108, 0, 0.5], ["Ge", "3g", 0.3802, 0, 0.5]], "relaxed_in": "r²SCAN", "starting_structure": "a measured one from the Crystallography Open Database"}, "ground_state": {"method": "r²SCAN", "program": "our DFT code", "energy_above_hull_meV_per_atom": 0, "magnetic_order_without_4f_moments": "none"}, "notes_on_the_results": {"notes": ["Within 1.5 eV of the Fermi level the density of states, per eV and atom and averaged over about 0.1 eV, is highest (0.62) at +1.10 eV. Within 1.5 eV of the Fermi level it is lowest (0.092) at −0.10 eV."]}, "run_times": {"this_property": ["Our DFT code, r²SCAN single point with density of states (11 atoms, 324 k-points, 1,600-point k-mesh for the density of states): 31 s on 16 vCPUs (AMD EPYC)."]}}